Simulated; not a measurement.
{"material": "amorphous Si₀.₉Y₀.₁O₁.₉₅ on GaN", "family": "amorphous insulators on GaN and silicon carbide", "design": {"channel": "GaN", "host": "Si", "guest": "Y", "share": 0.1, "nitrogen": 0}, "what": "one cell of amorphous Si₀.₉Y₀.₁O₁.₉₅", "formula": "Y4O76Si35", "method": "Quenched from the melt with the learned potential PET-MAD, which also gave the vibrations, and relaxed with its cell in r²SCAN (our DFT code). The gap with vibrations is from one snapshot, so its difference from the gap at rest is noisy. A gap is at Γ. It passes over one filled level for every 20 anions, and up to as many empty ones that are spread over fewer than ten atoms. The optical permittivity is from r²SCAN in VASP.", "check_against_measurements": {"summary": "Barriers for holes were compared with 18 photoemission values from three groups, mostly of simple oxides on GaN. A change of insulator within one group's values was 0.63 eV off, against 1.03 eV for predicting no change, but among the metal oxides alone it was hardly better than predicting no change. Barriers for electrons failed the same check (1.6 eV off, no better than no change), and oxynitrides, the interface's own dipole and the other properties are unchecked.", "properties": {"barrier for holes": {"bar": "missed, with an error in a change of 0.63 eV, where 0.5 was allowed and predicting no change gives 1.03", "least_change_taken_as_resolved": "0.65 eV"}}, "failed": {"barrier for electrons": "an error in a change of 1.63 eV, against a bar of 0.50 and 1.60 for predicting no change"}}, "known_limit": "Against 12 measured cases on GaN and SiC, ten of this method's conduction edges were within about 0.8 eV, as often high as low. MgO's was about 3 eV too low, and that of an oxide of Al and Ti 1.5 eV too high. So a change in the barrier for electrons between insulators was no better than predicting none.", "caveats": ["By our own rule, a cell is partly crystallised if its cations' strongest Bragg peak is over half a perfect crystal's. Glassy ones have 0.15 to 0.4 of it, and some lie between.", "The hybrid's gaps of these glasses can miss those of real films by about 2 eV either way. Silica's is 9.9 eV against a measured 8.9 (Afanas'ev and Stesmans, 2000), and MgO's barriers on GaN are 2.3 eV for holes and 0.1 for electrons, against a measured 1.2 and 2.8 (Supardan and colleagues, 2019)."], "quench_ps": 13.8, "partly_crystallised": false, "density_g_cm3": 2.375, "optical_permittivity_zz": 2.165, "gap_ev": {"r2scan": 5.603, "hse06": 6.71, "dielectric_dependent_pbe0": 9.595, "dielectric_dependent_pbe0_with_vibrations": 9.812}, "cations": {"Si": {"anions_around": 4.0, "median_bond_angstrom": 1.618}, "Y": {"anions_around": 5.5, "median_bond_angstrom": 2.257}}, "largest_force_left_ev_angstrom": 0.031, "structure_from_learned_potential": {"lattice_angstrom": [[12.115, 0.0, 0.0], [0.0, 12.115, 0.0], [0.0, 0.0, 12.115]], "sites_fractional": [["Si", 0.5197, 0.2084, 0.5539], ["O", 0.2266, 0.9616, 0.7254], ["O", 0.7846, 0.7586, 0.3552], ["O", 0.4662, 0.3237, 0.5972], ["O", 0.4866, 0.5341, 0.6567], ["O", 0.9303, 0.0583, 0.7494], ["Si", 0.0411, 0.5703, 0.3393], ["Si", 0.674, 0.5725, 0.1745], ["O", 0.1479, 0.553, 0.4213], ["Y", 0.5819, 0.993, 0.2393], ["O", 0.1538, 0.7771, 0.8069], ["O", 0.2509, 0.0219, 0.1439], ["Si", 0.2702, 0.5877, 0.9371], ["Y", 0.2391, 0.8701, 0.0518], ["O", 0.5343, 0.249, 0.0512], ["O", 0.6188, 0.2274, 0.4669], ["O", 0.9052, 0.7758, 0.1662], ["Y", 0.2618, 0.6131, 0.1887], ["O", 0.822, 0.1523, 0.4414], ["O", 0.4256, 0.8652, 0.6089], ["Si", 0.4009, 0.831, 0.299], ["Si", 0.8114, 0.3065, 0.9376], ["O", 0.9608, 0.4605, 0.3285], ["O", 0.1406, 0.5907, 0.9006], ["Si", 0.6712, 0.5186, 0.9338], ["Si", 0.9429, 0.1927, 0.7456], ["O", 0.0928, 0.6074, 0.2245], ["O", 0.214, 0.3059, 0.9242], ["O", 0.9559, 0.677, 0.8341], ["O", 0.3657, 0.518, 0.2859], ["O", 0.2624, 0.1254, 0.3445], ["O", 0.9367, 0.2123, 0.1765], ["O", 0.6325, 0.0496, 0.0754], ["O", 0.215, 0.1763, 0.5455], ["Si", 0.2978, 0.1015, 0.4726], ["Si", 0.4466, 0.4514, 0.5593], ["O", 0.3562, 0.7866, 0.4187], ["O", 0.7832, 0.502, 0.2085], ["O", 0.0299, 0.877, 0.6682], ["Si", 0.1433, 0.2728, 0.4863], ["Si", 0.2296, 0.3581, 0.046], ["O", 0.7689, 0.3397, 0.3517], ["Si", 0.3231, 0.0672, 0.2414], ["O", 0.0683, 0.2244, 0.7801], ["O", 0.4339, 0.1409, 0.2054], ["O", 0.8205, 0.9136, 0.6297], ["Si", 0.2945, 0.0127, 0.8296], ["Si", 0.485, 0.4697, 0.3101], ["O", 0.0309, 0.2229, 0.4364], ["O", 0.1122, 0.3514, 0.1111], ["Si", 0.5273, 0.0729, 0.7688], ["Si", 0.9376, 0.8384, 0.052], ["Si", 0.1339, 0.2018, 0.8939], ["Si", 0.4754, 0.595, 0.7751], ["O", 0.9189, 0.2319, 0.6206], ["Si", 0.7836, 0.7897, 0.2252], ["O", 0.6315, 0.8064, 0.6089], ["O", 0.2205, 0.3438, 0.3989], ["Si", 0.9353, 0.1629, 0.5066], ["Si", 0.7607, 0.7951, 0.6389], ["Si", 0.0741, 0.7051, 0.8852], ["O", 0.3116, 0.7897, 0.208], ["Si", 0.1573, 0.8522, 0.6966], ["O", 0.0445, 0.187, 0.9915], ["O", 0.2889, 0.6918, 0.0168], ["O", 0.5886, 0.1294, 0.8733], ["O", 0.8551, 0.2519, 0.8251], ["O", 0.2207, 0.791, 0.5956], ["O", 0.8444, 0.8081, 0.9595], ["O", 0.9744, 0.0387, 0.5378], ["O", 0.319, 0.4874, 0.5429], ["O", 0.3567, 0.5722, 0.8371], ["O", 0.969, 0.6635, 0.4037], ["O", 0.7478, 0.9178, 0.2156], ["O", 0.6265, 0.5263, 0.0584], ["O", 0.0581, 0.7841, 0.9998], ["Si", 0.8399, 0.6685, 0.4361], ["O", 0.2767, 0.9734, 0.4976], ["O", 0.7042, 0.7016, 0.1621], ["Y", 0.8242, 0.0789, 0.1417], ["O", 0.5094, 0.4613, 0.4422], ["O", 0.7195, 0.3971, 0.9083], ["O", 0.3281, 0.301, 0.1142], ["O", 0.8216, 0.7065, 0.5619], ["O", 0.5652, 0.1385, 0.6588], ["O", 0.7468, 0.2065, 0.0058], ["O", 0.5284, 0.8205, 0.2718], ["O", 0.5569, 0.9419, 0.7617], ["O", 0.911, 0.3531, 0.0128], ["O", 0.4255, 0.1349, 0.4922], ["O", 0.395, 0.0864, 0.7813], ["O", 0.2064, 0.0921, 0.8907], ["O", 0.6917, 0.1408, 0.2771], ["Si", 0.4504, 0.2659, 0.1547], ["Si", 0.001, 0.2771, 0.0829], ["O", 0.7866, 0.5464, 0.421], ["O", 0.3319, 0.9214, 0.9162], ["O", 0.5791, 0.5519, 0.2642], ["O", 0.498, 0.3487, 0.2473], ["Si", 0.9388, 0.9712, 0.6471], ["O", 0.5711, 0.5444, 0.8518], ["Si", 0.831, 0.7109, 0.8698], ["Si", 0.8258, 0.4571, 0.3277], ["Si", 0.6178, 0.1568, 0.9998], ["Si", 0.2075, 0.4525, 0.4815], ["O", 0.771, 0.6049, 0.9198], ["O", 0.7634, 0.753, 0.7652], ["O", 0.3965, 0.9689, 0.3003], ["O", 0.4936, 0.727, 0.7615], ["Si", 0.7221, 0.2179, 0.3815], ["O", 0.9464, 0.9671, 0.0706], ["O", 0.2718, 0.4866, 0.031], ["Si", 0.5269, 0.8337, 0.6877], ["Si", 0.3205, 0.852, 0.5293], ["O", 0.126, 0.3818, 0.5663]]}, "structure_after_r2scan": {"lattice_angstrom": [[12.05, -0.12, 0.152], [-0.12, 12.132, -0.218], [0.152, -0.218, 12.225]], "sites_fractional": [["Si", 0.5203, 0.211, 0.5581], ["O", 0.2256, 0.9521, 0.7266], ["O", 0.7993, 0.7693, 0.3492], ["O", 0.4644, 0.3267, 0.5982], ["O", 0.4885, 0.5364, 0.6576], ["O", 0.9332, 0.0641, 0.7522], ["Si", 0.046, 0.5681, 0.3406], ["Si", 0.6732, 0.5702, 0.1762], ["O", 0.1439, 0.5443, 0.4268], ["Y", 0.5862, 0.995, 0.2352], ["O", 0.1493, 0.7619, 0.7905], ["O", 0.2496, 0.0184, 0.151], ["Si", 0.2692, 0.5856, 0.9375], ["Y", 0.238, 0.8667, 0.0563], ["O", 0.534, 0.2478, 0.0532], ["O", 0.623, 0.2294, 0.4732], ["O", 0.9094, 0.7798, 0.1539], ["Y", 0.2728, 0.613, 0.188], ["O", 0.8244, 0.1575, 0.4416], ["O", 0.4213, 0.8484, 0.6114], ["Si", 0.4054, 0.8338, 0.2964], ["Si", 0.811, 0.3126, 0.9382], ["O", 0.9591, 0.4627, 0.3215], ["O", 0.1402, 0.5876, 0.9018], ["Si", 0.6659, 0.5195, 0.9369], ["Si", 0.9472, 0.1979, 0.746], ["O", 0.1053, 0.6049, 0.2297], ["O", 0.22, 0.3013, 0.9255], ["O", 0.9539, 0.6644, 0.8338], ["O", 0.3645, 0.5195, 0.2911], ["O", 0.2617, 0.1182, 0.3539], ["O", 0.932, 0.2214, 0.1735], ["O", 0.6344, 0.0521, 0.0728], ["O", 0.217, 0.1755, 0.5524], ["Si", 0.3005, 0.099, 0.4788], ["Si", 0.4444, 0.4524, 0.5613], ["O", 0.3592, 0.7889, 0.4135], ["O", 0.7784, 0.4941, 0.2037], ["O", 0.0253, 0.8782, 0.6697], ["Si", 0.1469, 0.2664, 0.4899], ["Si", 0.232, 0.3584, 0.0457], ["O", 0.7684, 0.3437, 0.3555], ["Si", 0.3232, 0.0662, 0.2462], ["O", 0.0734, 0.2303, 0.7789], ["O", 0.4294, 0.1456, 0.2074], ["O", 0.8135, 0.9141, 0.6491], ["Si", 0.2871, 0.0092, 0.8314], ["Si", 0.4833, 0.4724, 0.3138], ["O", 0.0378, 0.2089, 0.4381], ["O", 0.1119, 0.3559, 0.1093], ["Si", 0.5224, 0.0745, 0.7692], ["Si", 0.9396, 0.8422, 0.0413], ["Si", 0.1321, 0.2027, 0.8918], ["Si", 0.4768, 0.5947, 0.7781], ["O", 0.9238, 0.2303, 0.6221], ["Si", 0.7896, 0.7931, 0.2203], ["O", 0.6302, 0.7988, 0.6133], ["O", 0.226, 0.3377, 0.4042], ["Si", 0.9355, 0.1577, 0.5084], ["Si", 0.7592, 0.7916, 0.6427], ["Si", 0.0738, 0.6981, 0.8784], ["O", 0.3173, 0.7906, 0.206], ["Si", 0.1518, 0.8459, 0.6912], ["O", 0.0369, 0.1945, 0.9864], ["O", 0.2903, 0.6913, 0.0167], ["O", 0.5863, 0.1278, 0.8741], ["O", 0.8586, 0.2606, 0.8244], ["O", 0.2121, 0.7888, 0.584], ["O", 0.8469, 0.8117, 0.9496], ["O", 0.9622, 0.032, 0.5391], ["O", 0.3162, 0.4871, 0.548], ["O", 0.3558, 0.5686, 0.8364], ["O", 0.976, 0.6662, 0.402], ["O", 0.7512, 0.9193, 0.2083], ["O", 0.6192, 0.5267, 0.0615], ["O", 0.0597, 0.7857, 0.9886], ["Si", 0.8451, 0.6776, 0.4284], ["O", 0.2846, 0.9719, 0.5053], ["O", 0.7102, 0.6978, 0.1655], ["Y", 0.8268, 0.0822, 0.1347], ["O", 0.5065, 0.4621, 0.4435], ["O", 0.7174, 0.3992, 0.9109], ["O", 0.3282, 0.3055, 0.1149], ["O", 0.8248, 0.7165, 0.5539], ["O", 0.5599, 0.1439, 0.6628], ["O", 0.7474, 0.2096, 0.002], ["O", 0.5337, 0.824, 0.2681], ["O", 0.5509, 0.944, 0.7567], ["O", 0.9089, 0.3616, 0.0149], ["O", 0.4288, 0.1352, 0.4936], ["O", 0.3896, 0.085, 0.7863], ["O", 0.1948, 0.0884, 0.8883], ["O", 0.6953, 0.1419, 0.2793], ["Si", 0.4479, 0.2678, 0.1561], ["Si", 0.9969, 0.2858, 0.0806], ["O", 0.7851, 0.5576, 0.4096], ["O", 0.3221, 0.9219, 0.9176], ["O", 0.579, 0.5557, 0.2695], ["O", 0.4973, 0.3519, 0.248], ["Si", 0.9348, 0.9716, 0.6529], ["O", 0.5688, 0.5432, 0.8541], ["Si", 0.8301, 0.7063, 0.8668], ["Si", 0.8237, 0.4599, 0.3223], ["Si", 0.6184, 0.157, 0.9989], ["Si", 0.2059, 0.4488, 0.4851], ["O", 0.7651, 0.609, 0.9263], ["O", 0.7644, 0.7374, 0.7609], ["O", 0.4007, 0.9713, 0.2977], ["O", 0.4941, 0.7273, 0.7696], ["Si", 0.7254, 0.2207, 0.3843], ["O", 0.9503, 0.971, 0.0631], ["O", 0.274, 0.4868, 0.0288], ["Si", 0.5229, 0.829, 0.6899], ["Si", 0.3205, 0.848, 0.5281], ["O", 0.1225, 0.3774, 0.5676]]}, "run_times": ["r²SCAN and HSE06 on the channel's crystal in our DFT code (4 atoms): 11 s on 16 vCPUs (Intel Xeon).", "melt, quench and vibrations of the glass with PET-MAD, 6 runs (115 atoms): 2,351 to 2,452 s each on 4 vCPUs (AMD EPYC).", "r²SCAN relaxation of the glass in our DFT code, 6 runs (115 atoms): 103 to 440 s each on 16 vCPUs (AMD EPYC).", "levels of the glass in our DFT code, once with HSE06 and twice with dielectric-dependent PBE0, 6 runs (115 atoms): 226 to 365 s each on 16 vCPUs (AMD EPYC).", "melt and quench of the insulator on the channel with PET-MAD, 10 runs (295 atoms): 897 to 1,769 s each on 16 vCPUs (AMD EPYC, Intel Xeon).", "r²SCAN relaxation of the stack in our DFT code, 10 runs (385 atoms): 435 to 673 s each on 16 vCPUs (AMD EPYC, Intel Xeon)."]}